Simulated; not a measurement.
{"formula": "La2CoPd", "space_group": "Amm2", "property": "magnetocrystalline anisotropy and orbital moments", "method": {"name": "r²SCAN with spin–orbit coupling, in the projected form, by second variation, summed by tetrahedra", "program": "dft", "known_error": "On 20 ferromagnetic metals in our tests, given their measured structures and orders, it had the measured easy direction for 16 and the anisotropy constant within a factor of two for 10, but another order can reverse its sign. r²SCAN has no unique form for spins that can tilt. On 60 random magnets with small cells, in the DFT code but with smearing, older PAW data and coarser k-meshes, the spin–orbit part in its multicollinear form, which we trust less, differed from the projected form's by a median of 21%, and had the other sign for 6. In the projected form, second variation came within 10% of self-consistent runs for 56 of the 58 of those that had both."}, "notes": ["These values belong to the calculated collinear order, which may well not be the real one, and another order would have others.", "The anisotropy is for 0 K, and includes the dipolar energy. We haven't tested the orbital moments against measurements.", "An element's sites are numbered as they come in the structure.", "The remaining notes are on the crystal's structure and ground state.", "r²SCAN puts the magnetic metals Cr, Fe and Co too low in energy beside many of their compounds, so one that has been made can seem unstable, most of all where that element is among its competing phases.", "r²SCAN can give a metal moments that are too large, or that the real one lacks, and can choose the wrong order."], "values": {"anisotropy_constant_MJ_per_m3": 0.12, "anisotropy_energy_meV_per_magnetic_atom": 0.073, "easy_axis": "a", "hard_axis": "c", "direction_is_clear_of_the_k_point_error": true, "orbital_moments_μB": {"spins along a": {"La2": -0.001, "Co": 0.064}, "spins along b": {"La2": -0.008, "Co": 0.064}}}, "structure": {"cell": {"a": 4.642, "b": 3.914, "c": 10.718}, "sites": [["La", "2a", 0, 0, 0], ["La", "2b", 0.5, 0, 0.2796], ["Pd", "2a", 0, 0, 0.7138], ["Co", "2b", 0.5, 0, 0.5505]], "relaxed_in": "r²SCAN", "starting_structure": "a guess, made by putting other elements into a structure that a learned potential had relaxed, and scaling its cell"}, "ground_state": {"method": "r²SCAN", "program": "dft", "energy_above_hull_meV_per_atom": 112, "magnetic_order": "antiferromagnetic"}, "notes_on_the_results": {"notes": ["In the calculated order, spins are parallel out to 3.91 Å, and opposed in all of the Co–Co pairs at 4.64 Å and in all at 5.70 Å. The real crystal's pattern can be another.", "Spin–orbit coupling is added to the collinear state by second variation. In r²SCAN the spin moments within atomic spheres are La2 ±0.06, Co ±1.43 μB.", "The easiest direction is a. Spins along b cost 0.073 meV per magnetic atom more, and along c, the hardest, 0.089. The barrier between the first two is K = 0.121 MJ/m³, to within about 0.022 from the k-points and how they are summed.", "In meV per magnetic atom, the energy along b less that along a is made of +0.064 from spin–orbit coupling in second variation with smearing, +0.013 from removing the smearing and −0.003 from the dipolar fields between the atoms (without a sample's shape). Half the change in each element's spin–orbit energy is La −0.012, Pd +0.080, Co −0.014. That splits what two elements cause together equally between them, and would add up to the first part if second order were exact.", "Orbital moments are means over a site's atoms, projected on orthogonalised (Löwdin) atomic orbitals, in second variation, and positive where parallel to the atom's spin.", "The dipolar part is summed over the spin density of the run without spin–orbit coupling. It leaves out each atom's field on itself, taking an atom to be all the points that lie nearest to it.", "In its projected form, r²SCAN sees the spin density only along the direction that is being tested, so a tilt of the spins away from that direction has no exchange field.", "The finest k-mesh has 1,536 points. The directions' energies are summed on it by tetrahedra, which have no smearing but converge more slowly with the k-mesh. The density, the spin and orbital moments and the elements' shares have a Gaussian smearing of 0.1 eV. The PAW data and the cutoff, of 561 eV, are the defaults of the DFT code."]}, "run_times": {"this_property": ["r²SCAN single point (8 atoms, 192 k-points, spin-polarised): 73 s on 4 vCPUs (Intel Xeon).", "NumPy and SciPy, dipolar sum over the spin density: 6 s on 4 vCPUs (Intel Xeon).", "r²SCAN single point with force-theorem magnetic anisotropy, continued from the converged state (8 atoms, 192 k-points, 1,536-point k-mesh for the non-self-consistent bands, spin-polarised): 8.3 min on 4 vCPUs (Intel Xeon).", "Together these used 39 vCPU-minutes."]}}